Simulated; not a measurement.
{"formula": "NaPdNp2Se4", "space_group": "Cmcm", "property": "Mössbauer parameters", "of": {"nucleus": "237Np"}, "method": {"name": "r²SCAN", "program": "dft", "known_error": "In our tests its isomer shifts missed 6 measured ones by 6 mm/s on average, of a range of 92."}, "notes": ["The parameters are for atoms at rest. They are calculated with harder PAW data than usual. Velocities are for the γ ray of 59.54 keV. The coupling is eQVzz, for the ground level's tabulated quadrupole moment Q of +3886 mb (Stone, IAEA, INDC(NDS)-0833, 2021).", "The isomer shift is against NpAl₂, from the density at the nucleus by a straight line that is fitted to the measured shifts of 6 sites. So few sites, of which only one is in a metal, make the known error itself unsure. The one of Np(VI) was missed by 16 mm/s when it was left out of the fit. We haven't compared this nucleus's calculated couplings with measured ones.", "Spin–orbit coupling is left out, which can move the gradients at and beside Np. In our tests it moved some heavy elements' by next to nothing, and Bi's in Bi₂Se₃ by over half.", "The gradients are those of the magnetic state, whose order, uneven filling of the orbitals or slight distortion can give a site a gradient or an asymmetry that the structure's symmetry forbids.", "The remaining notes are on the crystal's structure and ground state.", "A partly filled 5f shell has several states in r²SCAN, and a calculation can end in one that is up to 0.1 eV per atom above the lowest, with another gap and another ranking of the magnetic orders. In our tests, r²SCAN's volumes for metals with moments on uranium, plutonium or americium ran from 6% too small to 15% too large.", "The ground state's moments on neptunium are the spins alone, without the orbital moments that spin–orbit coupling brings. The real moments on neptunium, and their order, may be quite different, and in many such metals they vanish.", "DFT can miss strong correlation in the 5f bands of neptunium, so the real states at the Fermi level may be quite different.", "r²SCAN can give a metal moments that are too large, or that the real one lacks, and can choose the wrong order."], "structure": {"cell": {"a": 4.125, "b": 13.808, "c": 14.428}, "sites": [["Na", "4c", 0, 0.1215, 0.25], ["Pd", "4c", 0, 0.8474, 0.25], ["Np", "8f", 0, 0.3656, 0.0705], ["Se", "4a", 0, 0, 0], ["Se", "4c", 0, 0.4551, 0.25], ["Se", "8f", 0, 0.2743, 0.6135]], "relaxed_in": "r²SCAN", "starting_structure": "a calculated one from the Alexandria database"}, "values": {"sites": {"Np": {"isomer_shift_mm_per_s": 18, "quadrupole_coupling_mm_per_s": null}}}, "ground_state": {"method": "r²SCAN", "program": "dft", "energy_above_hull_meV_per_atom": 53, "magnetic_order": "ferromagnetic"}, "notes_on_the_results": {"notes": ["At Np the calculation gives a quadrupole coupling eQVzz of +14.59 mm/s, from Vzz = +7.46 at 82° to its shortest bond (to Se) and η = 0.90, with Vzz in 10²¹ V/m².", "No quadrupole coupling is given as a value, since the f shell may be partly filled, and this calculation can't be relied on for which of its orbitals are filled.", "No hyperfine field is given, since at Np it usually comes mostly from the 5f electrons' orbital moment, which needs spin–orbit coupling."]}, "run_times": {"this_property": ["r²SCAN single point with electric field gradients, 2 runs (16 atoms, spin-polarised, 800 eV cutoff): 18 min (240 k-points) and 30 min (576 k-points) on 16 vCPUs (Intel Xeon)."]}}